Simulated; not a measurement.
{"formula": "CuGaTeS", "space_group": "Cc", "property": "point defect", "of": {"defect": "Mg on Cu's site"}, "method": {"name": "r²SCAN supercell at one k-point, searched from several starting structures in PBEsol, corrected for its size, and set against HSE06's band edges", "program": "VASP 6.6.1, with our DFT code for the band edges and the permittivity, and pydefect 0.10.1 for the correction"}, "notes": ["Charges from +1 to −1 were calculated, in a supercell of 48 atoms whose images lie 10.6 Å apart. There, at one mean-value k-point, away from Γ, VASP relaxed eleven defect structures with PBEsol, and then, with r²SCAN, the best at each charge that the defect held. A relaxation stops, often at its first step in the second functional, once it is predicted to gain under 4 meV more in the first or 8 meV in the second, and that gain is counted. One that runs out of steps may have up to 50 meV left. The size correction (after Kumagai and Oba) uses a static permittivity of 11.8 to 12.9 by axis.", "The remaining notes are on the crystal's structure and ground state.", "r²SCAN puts Cu's and Ag's filled d levels too high, so such a compound's gap is typically 0.6 to 1.1 eV too narrow, and can close."], "caution": "Some of these results are doubtful; see the notes after them.", "structure": {"cell": {"a": 8.021, "b": 8.025, "c": 6.854, "beta": 124.91}, "sites": [["Cu", "4a", 0, 0.1517, 0], ["Ga", "4a", 0.0433, 0.3916, 0.4996], ["Te", "4a", 0.1456, 0.1189, 0.7502], ["S", "4a", 0.1524, 0.3752, 0.2495]], "relaxed_in": "r²SCAN", "starting_structure": "a calculated one from the Open Quantum Materials Database"}, "values": {"host_band_gap_eV": 1.62, "stable_charges": [1, -1], "further_charges_may_be_stable": true, "transition_levels": [{"charges": "+1/-1", "above_valence_band_eV": 1.59, "below_conduction_band_eV": 0.03}], "formation_energy_with_fermi_level_at_valence_band_top_eV": {"+1": 0.09, "-1": 3.27}, "formation_energy_with_fermi_level_in_mid_gap_eV": 0.9, "growth_for_these_energies": {"favours_the_defect": "most", "chemical_potentials_from_elements_at_0_K_eV": {"Mg": -2.14, "Cu": -0.01}, "in_equilibrium_with": ["the phases into which the crystal would decompose, in its place", "solid CuGaS₂ from the Materials Project", "solid CuGaTe₂ from the Materials Project", "solid GaTe from the Materials Project", "solid MgS from the Materials Project"]}}, "ground_state": {"method": "r²SCAN", "program": "our DFT code", "energy_above_hull_meV_per_atom": 40, "magnetic_order": "none"}, "notes_on_the_results": {"notes": ["Aligned by the mean electrostatic potential, HSE06's valence-band top lies 0.53 eV below r²SCAN's, and its conduction-band bottom 0.17 eV above r²SCAN's, whose gap is 0.92 eV with the supercell's settings. These values leave out spin–orbit coupling, which narrows the ground state's gap by 0.03 eV. Unless it is said below, a deep level stays put while those edges move, so its depth changes by that edge's shift.", "The level (+1/−1) takes more than one electron at once, but there the charge 0 lies 0.02 eV higher by a hydrogen-like estimate, so near that a negative U isn't shown.", "At a charge of +1, it has 2 S at 2.43 Å and 2 Te at 2.71 Å, where Cu had 2 S at 2.29 Å and 2 Te at 2.59 Å. At a charge of −1, it has 2 S at 2.41 to 2.51 Å, 1 Ga at 2.70 Å and 2 Te at 2.77 to 2.88 Å, where Cu had 2 S at 2.29 Å and 2 Te at 2.59 Å, and lies 0.5 Å off the site, and one Ga atom has moved 0.7 Å towards the defect's site.", "These energies put the crystal 40 meV per atom above its competing phases of other formulas, so it is taken as level with them, which narrows the chemical potentials' range or fixes them.", "The level (+1/−1) lies so near the conduction-band bottom that the charge −1 may not be stable. This Mg has its usual valence at a charge of +1, so at −1 the last electrons may be trapped on the host's atoms beside it, or lie in its own 3s shell. Only the nearest neighbours are listed, so longer bonds may be left out."], "on_the_method": {"known_error": "Twenty donors' levels were 0.15 eV from measured ones on average, but the seven deeper than 0.1 eV were 0.4 off and the worst 1.4; formation energies were 0.5 eV off for Schottky and Frenkel pairs, nearly all in halides, and a like calculation of neutral oxygen vacancies was 0.8 eV off."}}, "run_times": {"this_property": ["Our DFT code, r²SCAN single point (8 atoms, 60 k-points): 13 s on 4 vCPUs (AMD EPYC).", "Our DFT code, HSE06 single point with band energies (8 atoms, 80 k-points, bands at 4 k-points): 2.7 min on 16 vCPUs (AMD EPYC).", "Our DFT code, r²SCAN single point with band energies (8 atoms, 5×5×5 k-mesh, bands at 4 k-points): 18 s on 4 vCPUs (AMD EPYC).", "Our DFT code, r²SCAN DFPT Γ-point phonons, permittivity and Born charges with their ground state (8 atoms, 128 k-points, further k-points of its own for the field's response): 3.0 min on 16 vCPUs (AMD EPYC).", "pydefect, finite-size charge corrections, 16 runs: 2 to 3 s each on 4 vCPUs (AMD EPYC), summing to 40 s.", "Its runs, timed or not, include those on the perfect crystal, and any on an element, but not those behind its hull of competing phases."]}}